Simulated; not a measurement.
{"formula": "Ti2Se2S", "space_group": "R-3m", "property": "optical response and colour of a metal", "method": {"name": "r²SCAN+rVV10", "program": "dft", "known_error": "In our tests on 21 metals, its reflectance near 633 nm missed the measured one by 4 percentage points in the median, but by 19 to 28 in copper, TiN and AuAl₂, and in an earlier test by 38 in VN."}, "notes": ["The spectrum is that of independent particles, without local fields or spin–orbit coupling. The free electrons' damping isn't calculated, but taken as 0.1 eV. The transitions between bands are smeared by 0.1 eV, and their lifetimes, which would smooth peaks and dips, are left out.", "A reflectance is a flat surface's at normal incidence, and the colour is that of its mirror reflection in daylight. They and ε are means over polarisations. The film is free-standing and has that mean ε, and the sunlight is AM1.5G. The sphere is far smaller than the wavelength, and a value for a range is a mean over photon energy. The dip is the lowest clear local minimum from 390 to 750 nm, and its place is only rough.", "Local fields would change ε most for light polarised perpendicular to its layers.", "The lowest plasmon is taken as the first energy at which ε₁ rises through zero with an ε₂ under 2, or under 5 if that zero is sharp. The strongest peak of energy loss can lie far higher."], "structure": {"cell": {"a": 3.527, "c": 26.632}, "sites": [["Ti", "6c", 0, 0, 0.3852], ["Se", "6c", 0, 0, 0.2237], ["S", "3a", 0, 0, 0]], "relaxed_in": "r²SCAN+rVV10", "starting_structure": "a calculated one from the Alexandria database"}, "values": {"unscreened_plasma_energy_of_free_electrons_eV": 3.03, "least_unscreened_plasma_energy_over_polarisations_eV": 1.6, "polarisation_of_plasmon_and_onset": "across c", "lowest_plasmon_eV": 6.33, "interband_onset_eV": null, "reflectance_percent": {"450 nm": 39, "550 nm": 39, "633 nm": 39, "650 nm": 39}, "permittivity_at_633_nm": {"ε1": 4.9, "ε2": 11}, "dip_in_reflectance": {"wavelength_nm": 480, "reflectance_percent": 35}, "interband_ε2": {"0.5 eV": 46, "0.75 eV": 17, "1 eV": 11, "1.25 eV": 15, "1.5 eV": 17, "2 eV": 11, "3 eV": 15, "5 eV": 6.1}, "colour_CIELAB": {"L*": 68, "a*": 1, "b*": -1, "C*": 1}, "sunlight_absorbed_by_an_opaque_piece_percent": 54, "daylight_through_a_10_nm_film_percent": 37, "width_of_hyperbolic_range_eV": 0.38, "absorption_of_a_small_sphere_in_water_um2_per_um3": {"400 to 700 nm": 14, "700 to 1350 nm": 8.6}, "mean_interband_ε2_from_800_to_2500_nm": 18}, "ground_state": {"method": "r²SCAN+rVV10", "program": "dft", "energy_above_hull_meV_per_atom": 73, "magnetic_order": "none"}, "notes_on_the_results": {"notes": ["The free electrons' plasma energy is 3.03 eV (3.5 across c and 1.6 along c). The plasmon is given for light polarised across c, where the crystal conducts best. That polarisation's ε₁ first rises through zero at 1.24 eV, but with an ε₂ of 9.0 that is too damped to count as a plasmon. The lowest zero that is sharp, or has little loss, is the plasmon at 6.33 eV. By axis, the lowest plasmons are: 6.33 eV (a zero at 1.24 eV is too damped) across c and none under 8 eV (a zero at 0.27 eV is too damped) along c.", "Up to 8 eV, the mean ε₂ of the transitions between bands has local peaks of 18 at 1.4 eV and 15 at 3.0 eV. For light polarised across c, the ε₂ of the transitions between bands is already over 1 at 0.3 eV, the lowest energy that is looked at, so no onset is given. A clear window, in which it stays under 1 just above the plasmon, is looked for only where the plasmon lies under 5 eV.", "At 633 nm, depending on the polarisation, it reflects 37% across c and 41% along c, a contrast of 4 points.", "Between 0.5 and 5 eV, a small sphere of it in water absorbs with its most prominent peak at 4.76 eV, where its cross-section for each volume is 81 μm² per μm³ and ε is −1.9 + 4.8i for the polarisation that absorbs most. The sphere's plasmon needs ε₁ near −3.5 and a small ε₂.", "From 0.64 eV to 1.02 eV the crystal is hyperbolic: ε₁ is negative for one polarisation and positive for another, and in both larger in size than ε₂. The loss matters least at 0.84 eV, where ε is −24 + 15i across c and 24 + 8.2i along c. Its lower end is set by the negative ε₁, and just beyond it ε is −44 + 44i across c. Its upper end is set by the negative ε₁, and just beyond it ε is −9.2 + 9.4i across c."]}, "run_times": {"this_property": ["r²SCAN+rVV10 single point with independent-particle optics (5 atoms, 722 k-points, 361-point k-mesh for the optics, 72 bands, k·p interpolation between the k-points): 39 s on 4 vCPUs (Intel Xeon)."]}}